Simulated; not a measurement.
{"property": "adsorption energy", "adsorbate": "AcOH", "adsorbate_name": "acetic acid", "adsorbate_formula": "C2H4O2", "surface": "dried amorphous SiO₂, with strained, exposed Si and 1.4 free OH per nm²", "series": ["Adsorption of the carboxylic acids, RCOOH, on dried amorphous SiO₂, with strained, exposed Si and 1.4 free OH per nm², changing the group R", "Adsorption of AcOH on amorphous SiO₂, changing how the surface is ended"], "definition": "The energy of the slab with one adsorbate, less those of the relaxed clean slab and the free adsorbate, so that a negative one means binding. It has no zero-point, thermal or spin–orbit term.", "method": "Plane-wave PAW DFT, with a dipole correction and Gaussian smearing of 0.01 eV, extrapolated to none. r²SCAN+rVV10 relaxed the slabs at a cutoff of 570 eV with the Γ point. rev-vdW-DF2, RPBE-D3, HSE06-D3 and ωB97M-V are self-consistent single points on those structures, at 510 eV (570 for ωB97M-V). D3 is the dftd3 library's, with zero damping for RPBE and Becke–Johnson damping for HSE06. The free adsorbate is in a box, at Γ. The DFT code's cutoffs are the middle of a smooth edge, and its single points have its search for lower electronic states. The slab's runs have no spin, and that with the adsorbate was tested for a magnetic state.", "slab": "The slab was cut from a glass that the learned potential PET-MAD-S 1.6 quenched from the melt, and that r²SCAN+rVV10 relaxed to zero stress. Its lower part is held, and the cut bonds there are capped with H or OH. That potential chose which silanols to condense, and annealed the top, and r²SCAN+rVV10 then chose among several forms. Its cell has 58 O, 29 Si and 8 H, and one adsorbate on one side, which is 0.69 per nm².", "search": "The learned potential PET-MAD with D3 and another learned potential proposed poses from 240 starts and 48 further moves. DFT took a few steps in 13 trials, and went on to relax 5. The search was for the whole molecule, and didn't look for its reactions, whose products may lie much lower. Starts were put in contact, so a barrier may lie between the gas and a structure here.", "known_errors": "Against 14 measured energies of small molecules on hydroxylated silica, r²SCAN+rVV10 failed our check. It missed them by 0.51 eV on average (95% of their mean), mostly binding too strongly, and changes between like cases by 0.30 eV (326%). The other methods' errors in the energies were 83% in rev-vdW-DF2, 78% in RPBE-D3, 101% in HSE06-D3 and 93% in ωB97M-V. All but one of those cases set a powder against the best site of a small patch of glass, which has deep hollows and strained Si. They leave out additions across a Si–O bond, by a rule made after the first results. On quartz, the one crystal, r²SCAN+rVV10's error was 5%. In 76 adsorptions of molecules on silicon and, less often, its oxide and nitride, mostly weak ones, the mean differences from our values corrected to CCSD(T) were 8% (0.05 eV) for r²SCAN+rVV10, 10% for rev-vdW-DF2, 12% for ωB97M-V, 15% for RPBE-D3 and 17% for HSE06-D3. In 70 random cases, two searches that were at least as thorough as this one differed by over 0.05 eV in five (by up to 1.2 eV, or about 50%), and in a sixth only one of them found a minimum with the molecule whole. So a lower structure is missed in a few per cent or more. In 25 cases, 1.3 to 2 times the area moved the energy by 0.02 eV on average (1%), and 0.19 at most. In 27 cases on nine crystalline faces, a slab half as thick again moved it by 0.01 eV on average (1%) and 0.08 at most, but on rutile TiO₂(110) the thickness moved it by up to 0.3 eV (12%). ", "notes": ["This is one patch of 1.5 nm² of one glass, whose sites differ from each other and from other patches'. It has strained small rings, and hollows about 5 Å deep. Its two silanols are a vicinal pair, with no hydrogen bond. One top Si is strongly flattened, and may be unusually reactive.", "The energies here count from a higher, metastable form."], "lower_product_from_another_start": {"about": "So in r²SCAN+rVV10 the whole adsorbate is at best metastable. The barrier to this wasn't calculated and may be high, and other products may lie lower.", "binding": "It is split into C2H3O2 (bonded to the surface's Si) and H (bonded to the surface's O). Within the adsorbate 1 O–H bond opened. Within the slab 1 Si–O bond opened."}, "in_r²SCAN+rVV10": {"geometry": {"about": "A bond here is a distance within 0.4 Å of the sum of two covalent radii, or 0.3 Å with H.", "binding": "1 of its O is bonded to 1 Si of the surface. It donates 1 hydrogen bond.", "bonds_to_the_surface": {"adsorbate O (which had bonds to 1 C) to surface Si (which had bonds to 4 O)": {"ang": [1.79], "bond_index_ICOBI": [0.5]}}, "hydrogen_bonds_ang": [{"adsorbate O–H···O": 1.42}], "height_of_its_lowest_O_over_the_outermost_O_ang": 0.26, "its_most_changed_bonds_free_and_adsorbed_ang": {"O–H": [[0.968, 1.065]], "C–O": [[1.356, 1.278], [1.203, 1.268]], "C–C": [[1.496, 1.479]]}, "largest_move_in_the_slab_but_for_H_ang": {"O": 0.46}, "shortest_distance_to_its_periodic_images_ang": 9.08}, "parts_of_the_energy_eV": {"straining_the_slab": 1.25, "straining_the_adsorbate": 0.45, "joining_the_two_in_those_shapes": -3.23}, "rVV10's_term_within_the_whole_eV": -0.22, "bader_charges_e": {"net_on_the_adsorbate's_atoms": -0.03, "at_its_closest_bonds_before_and_after": {"adsorbate O (which had bonds to 1 C)": [-1.23, -1.36], "surface Si (which had bonds to 4 O)": [3.31, 3.33]}}, "dipole_of_the_free_adsorbate_debye": 1.77, "shift_of_the_vacuum_level_on_adsorption_eV": -0.84, "other_relaxed_structures": [{"binding": "No atom of it is within bonding distance of the surface. It donates 1 hydrogen bond and accepts 1 hydrogen bond. Within the slab 1 Si–O bond formed.", "energy_from_the_same_zero_eV": -0.86}], "structure": {"about": "In Å, from the slab's nearest atom, with z along the outward normal.", "cell_ang": [[12.048, 0.0, 0.0], [-0.184, 12.041, 0.0], [0.0, 0.0, 31.0]], "adsorbate": ["C 2.94 -0.78 3.20", "C 2.03 -0.43 2.08", "O 2.23 0.63 1.43", "O 1.08 -1.25 1.82", "H 3.46 0.10 3.56", "H 3.68 -1.48 2.80", "H 2.40 -1.28 3.99", "H 0.51 -0.85 1.01"], "nearest_atoms_of_the_slab": ["O 0.00 0.00 0.00", "Si 1.61 0.94 -0.22", "O 2.46 -0.46 -0.74", "O 0.81 2.33 0.29", "Si -1.61 0.43 -0.25", "O 2.65 1.92 -1.10", "H -0.12 -3.99 1.09", "O 4.41 -3.86 0.78", "O -2.84 -0.51 0.34", "O 0.40 -1.28 -2.47", "O -1.71 1.98 0.29", "Si 3.67 -0.95 -1.71", "O -1.83 0.14 -1.88", "Si 5.55 -3.09 -0.17"]}}, "orbital_levels_from_the_vacuum_eV": {"about": "A thin slab's edges differ from a thick crystal's, and may be those of either face. An empty level within 1.2 eV of the vacuum is left out.", "r²SCAN+rVV10": {"clean_slab_over_the_whole_zone": {"highest_filled": -8.0, "lowest_empty": -2.19}, "free_adsorbate": {"highest_filled": -6.82}, "with_the_adsorbate_on_the_mesh": {"highest_filled": -6.92, "lowest_empty": -2.26, "shares_of_those_on_the_adsorbate": [0.0, 0.96]}}, "HSE06": {"clean_slab_over_the_whole_zone": {"highest_filled": -8.93, "lowest_empty": -2.01}, "free_adsorbate": {"highest_filled": -7.8}, "with_the_adsorbate_on_the_mesh": {"highest_filled": -7.81, "lowest_empty": -1.82, "shares_of_those_on_the_adsorbate": [0.0, 0.96]}}}, "runs_below": "They are those on the slab with its adsorbate, and any that ran out of memory. The references' had like inputs, and are left out with their warnings. The first steps were stopped after six on purpose, which the DFT code can call a failure.", "run_times": ["relaxations with a learned potential, and not DFT (103 atoms): 40 s on one shared H100.", "search for poses with the learned potential PET-MAD-S 1.6.0 and D3 (103 atoms): 1,272 s on 16 vCPUs (AMD EPYC).", "r²SCAN+rVV10 first steps from several poses in the DFT code, 4 runs (103 atoms): 114 to 318 s each on 8 vCPUs (AMD EPYC).", "r²SCAN+rVV10 relaxation, 5 runs (103 atoms): 39 to 309 s each on 8 vCPUs (AMD EPYC).", "r²SCAN+rVV10 single point, 3 runs (103 atoms): 104 to 180 s each on 8 vCPUs (AMD EPYC).", "rev-vdW-DF2 and RPBE single points, 2 runs (103 atoms): 39 to 43 s each on 8 vCPUs (AMD EPYC).", "HSE06 single point (103 atoms): 15 s on one H100.", "ωB97M-V single point (103 atoms): 22 s on one H200.", "HSE06 single point (103 atoms): 12 s on one H200.", "ωB97M-V single point (103 atoms): 27 s on one H100."]}